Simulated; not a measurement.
{"formula": "LaAuGa3", "space_group": "Cmcm", "property": "plasma frequency and Fermi velocity", "method": {"name": "r²SCAN", "program": "The DFT code and BoltzTraP2 26.3.1", "known_error": "In our tests on 28 metals, its plasma frequencies missed the measured ones by 13% in the median and were mostly too high, most of all in the magnets Fe and FeSn, at 1.7 and 2.6 times the measured."}, "notes": ["BoltzTraP2 interpolated the bands from 1205 irreducible k-points. The sums over the Fermi surface are at 300 K, without spin–orbit coupling. The plasma frequency is Drude's, unscreened. All electrons are taken to have one mean free path λ, which isn't calculated. Correlations that make electrons heavier are left out."], "structure": {"cell": {"a": 6.218, "b": 10.628, "c": 6.204}, "sites": [["La", "4c", 0, 0.2437, 0.25], ["Au", "4c", 0, 0.8774, 0.25], ["Ga", "4c", 0, 0.6401, 0.25], ["Ga", "8e", 0.2623, 0, 0]], "relaxed_in": "r²SCAN", "starting_structure": "a calculated one from the Alexandria database"}, "values": {"plasma_frequency_eV": 5.19, "rms_fermi_velocity_1e5_m_per_s": 7.75, "resistivity_times_mean_free_path_1e-16_ohm_m2": 14.9, "lowest_plasma_frequency_eV": 4.62, "highest_plasma_frequency_eV": 5.49, "resistivity_times_mean_free_path_along_best_axis_1e-16_ohm_m2": 13.7, "resistivity_times_mean_free_path_along_worst_axis_1e-16_ohm_m2": 18.2}, "ground_state": {"method": "r²SCAN", "program": "dft", "energy_above_hull_meV_per_atom": 0, "magnetic_order": "none"}, "notes_on_the_results": {"notes": ["The plasma frequency is 5.49 eV along c, 5.42 along a and 4.62 along b, with a root mean square of 5.19. On their own k-mesh, these sums have 0.35 states per eV and atom at the Fermi level.", "The resistivity times λ is 13.7 × 10⁻¹⁶ Ω m² along a, 13.8 along c and 18.2 along b, with a harmonic mean of 14.9."]}, "run_times": {"this_property": ["r²SCAN single point with band energies, 7 runs (10 atoms, 240 k-points): from 9 s (bands at 179 k-points) to 36 s (bands at 1,205 k-points) on 16 vCPUs (AMD EPYC), summing to 2.1 min.", "BoltzTraP2, band interpolation and Boltzmann transport, 4 runs (10 atoms, 5 bands): from 7 s (80 irreducible k-points) to 15 s (1,205 irreducible k-points) on 4 vCPUs (Intel Xeon), summing to 41 s.", "Together these used 37 vCPU-minutes."]}}